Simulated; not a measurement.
{"formula": "Co10Ge3O16", "space_group": "R-3m", "property": "refractive index and optical absorption", "method": {"name": "r²SCAN+U by independent particles, moved to HSE06's gap, without excitons, local fields, phonons or spin–orbit coupling", "program": "dft", "known_error": "We have no test on magnets, and in our tests on 54 other crystals with direct gaps over 1.2 eV, it missed the refractive index measured below the gap by 3% on average."}, "notes": ["In a magnet one shift for all transitions is crude, and those within an ion's own shell, which colour many such crystals, are missing.", "The onsets share the error of HSE06's gap. In our tests on 44 magnetic insulators of 3d metals, HSE06 missed the measured gap, mostly an edge of absorption, by 0.7 eV on average, and was usually too wide.", "The remaining notes are on the crystal's structure and ground state.", "In our tests on oxides, the gap in r²SCAN with a U missed measured ones by 0.5 eV on average, and was about as often too wide as too narrow.", "r²SCAN+U can choose the wrong magnetic order, or give one to a crystal that really has none."], "caution": "Some of these results are doubtful; see the notes after them.", "structure": {"cell": {"a": 5.961, "c": 28.994}, "sites": [["Co", "3a", 0, 0, 0], ["Co", "9d", 0.5, 0, 0.5], ["Co", "18h", 0.1633, 0.8367, 0.5853], ["Ge", "3b", 0, 0, 0.5], ["Ge", "6c", 0, 0, 0.311], ["O", "6c", 0, 0, 0.1236], ["O", "6c", 0, 0, 0.3727], ["O", "18h", 0.1496, 0.8504, 0.4622], ["O", "18h", 0.1639, 0.8361, 0.7079]], "relaxed_in": "r²SCAN+U (U = 2.3 eV on Co)", "starting_structure": "a measured one from the Crystallography Open Database"}, "values": {"refractive_index_at_long_wavelengths": 2.03, "electronic_permittivity": 4.14, "refractive_index_at_589_nm": 2.09, "refractive_index_at_589_nm_by_polarisation": {"across c": 2.09, "along c": 2.08}, "birefringence_at_long_wavelengths": 0.012, "birefringence_at_589_nm": 0.015, "abbe_number": 27, "onset_of_direct_absorption_at_1_per_μm_eV": 3.88, "onset_above_band_gap_eV": 0.64, "onset_of_direct_absorption_at_10_per_μm_eV": 4.46, "direct_absorption_at_589_nm_per_μm": 0, "efficiency_of_an_ideal_solar_cell_0.5_μm_thick_by_direct_absorption_percent": 0.3}, "ground_state": {"method": "r²SCAN+U", "program": "dft", "energy_above_hull_meV_per_atom": 0, "magnetic_order": "ferrimagnetic"}, "notes_on_the_results": {"notes": ["Every transition is moved up by 0.81 eV, which makes the least direct gap 3.27 eV, as in HSE06. The band gap in HSE06 is 3.24 eV, and without a phonon or the flip of a spin nothing is absorbed between the two.", "The transition across r²SCAN+U's least direct gap, at Γ, is forbidden or nearly so: its Kane energy 2|p|²/m is under 0.01 eV. The first transition at that point whose mean Kane energy is 1 eV or more lies 1.73 eV higher.", "Direct absorption that is under 1 per μm, but can still matter in a thick piece, begins at the least direct gap of 3.27 eV.", "Some polarisation reaches 1 per μm at 3.83 eV, and at 3.93 eV all of them do, a spread of 0.10 eV. By axis, it is first reached at 3.85 eV across c and 3.93 eV along c.", "Up to 10 eV, the mean ε₂, smoothed, has peaks of 3.7 at 6.2 eV and 3.4 at 8.4 eV.", "The order of its spins splits polarisations that the given structure makes alike, so the spread of the onsets is unsure, and the birefringence may owe something to that order."]}, "run_times": {"this_property": ["HSE06 single point with band energies (29 atoms, 24 k-points, bands at 4 k-points, spin-polarised): 2.7 min on 16 vCPUs (AMD EPYC).", "r²SCAN+U single point with independent-particle optics, 2 runs (29 atoms, 196 k-points, spin-polarised): 3.5 min (1 k-point for the optics, 89 empty bands) and 27 min (122 empty bands) on 16 vCPUs (AMD EPYC).", "Together these used 8.7 vCPU-hours."]}}